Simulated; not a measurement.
{"material": "amorphous Hf₂Si₂O₅N₂", "defect": "Ta in place of Hf", "method": "These results are calculated by density functional theory, in the hybrid HSE06 unless a key names another functional. The film is modelled by 6 periodic cells, with no surface, which were chosen from 12 for a low energy, a wide gap and few dangling bonds. First the learned potential PET-MAD-S 1.6 quenched them from the melt at about 70 K/ps, with springs to keep hot anions from pairing. r²SCAN then aged each by keeping whichever of over 100 local disturbances lowered it, and r²SCAN+rVV10 relaxed it to zero stress. Plain r²SCAN then relaxed its atoms once more. Each site is a random Hf atom of a cell. The film only relaxes about the defect, and isn't melted or annealed with it, so an impurity that was there during growth may be bonded otherwise. Our plane-wave PAW DFT code relaxed each charge at fixed volume and spin, first in r²SCAN (500 eV) from distorted starts and from the neighbouring charges' structures, and then in HSE06 (450 eV) from the best of those, at Γ. Spin–orbit coupling and zero-point motion are left out. Charged cells have Kumagai and Oba's correction, and vertical levels that of Gake et al., both in our own code, with the film's dielectric constants from perturbation theory in r²SCAN, at Γ in one to three of its cells.", "known_error": "In our tests, mostly on vacancies, H and main-group guests in oxides and nitrides, a site's thermodynamic level in HSE06 moved by 0.05 eV in VASP at the same structures (root mean square), by 0.2 in a cell four times as large, and by 0.2 with 60% more starts, which moved a mean of six sites by 0.1. Most hardly moved, and a few by 1 eV or more. Those starts moved HSE06's vertical levels by 0.4 eV, and formation energies in both HSE06 and r²SCAN by 0.2, apart from two sites in Si₃N₄. Where we compared them, HSE06's gaps of such cells lay from about 1.5 eV under measured ones (SiO₂ and AlN) to about 1 over (Nb₂O₅), so whether a level near an edge is in a real film's gap isn't settled.", "check_against_measurements": "We found no measured level of an identified defect in an amorphous nitride. In HSE06, eleven vertical levels in amorphous oxides were 0.9 eV from measured absorption, photoemission and detrapping energies (root mean square), which misses our bar of 0.6, though an absorption also has the attraction that these leave out. The error in a change was 1.2 eV, against 2.1 for predicting none. HSE06's thermodynamic levels in two silicate glasses failed against redox potentials in melts: under 80% of pairs were in order, and changes were worse than predicting none. A melt compensates each charge and these cells don't, and the errors follow the defect's charge, by about 1 eV for each unit.", "definitions": "A level is the Fermi level at which two relaxed charges are equal in energy, whatever barrier lies between them. A vertical level keeps the atoms of its first charge, and has no attraction between electron and hole. Each method's edges are its own highest filled and lowest empty levels of the same cell with nothing added. They can be tail states, and they and the film's own traps can lie on the miscoordinated atoms that a fast quench leaves. U is the level at which a charge gains an electron less that at which it loses one. It is given only at sites where every carrier is on or beside the defect, and the spin on the Ta changes in both steps with no bond between anions made or broken, so its mean needn't be the difference of the mean levels. A carrier counts as spread if under about half of it lies in a sphere of 15 atoms' volume. So small a cell can't hold a shallow, hydrogen-like state. A state with no unpaired electron is spin-restricted. Each method has its own state of each charge, which is the lowest that it found, except that one with a spread carrier has to be 0.7 eV lower to count, and one with a carrier trapped elsewhere 0.5 eV. Charges that weren't tried can be lower, as the film itself can trap further carriers. A bond is any contact within 0.45 Å of the covalent radii's sum that no third atom bridges at over 80°. Formation energies have the Fermi level at the method's own valence edge, and exchange atoms with bcc Ta and hcp Hf. They leave out what the glass itself gained, where undoing the defect shows a gain. If the Ta held all the change, its formal valence would be the charge plus 4. An atom's spin or share is that in its Voronoi cell.", "charges_tried": ["+1", "0", "−1"], "site": "6 of 6", "place_angstrom": [5.06, 10.51, 1.46], "bonds_of_the_Hf_that_was_there_in_r2scan": "O at 1.95, O at 2.00, O at 2.11, N at 2.24, N at 2.27, O at 2.29 Å", "the_host_cells_atoms_by_number_of_bonds_in_r2scan": {"Hf": {"5": 5, "6": 11, "7": 4}, "N": {"3": 12, "4": 8}, "O": {"2": 18, "3": 31, "4": 1}, "Si": {"4": 18, "5": 2}}, "structure_before_relaxing_made_from_the_r2scan_host": {"lattice_angstrom": [[11.024, -0.077, -0.093], [-0.079, 11.324, 0.432], [-0.09, 0.417, 10.899]], "positions_angstrom": {"Hf1": [6.09, 1.53, 8.98], "Hf2": [8.43, 10.49, 3.09], "Hf3": [1.58, 3.59, 2.9], "Hf4": [4.3, 9.34, 9.01], "Hf5": [10.62, 0.95, 1.78], "Hf6": [9.83, 2.17, 5.11], "Hf7": [8.04, 10.81, 10.85], "Hf8": [10.64, 4.67, 10.72], "Hf9": [9.04, 4.27, 2.69], "Hf10": [8.97, 3.08, 8.25], "Hf11": [4.2, 6.08, 1.06], "Hf12": [1.22, 7.35, 8.74], "Hf13": [5.39, 2.86, 1.69], "Hf14": [4.66, 0.62, 5.71], "Hf15": [7.58, 7.58, 1.77], "Hf16": [5.88, 6.02, 4.32], "Hf17": [6.83, 9.03, 6.54], "Hf18": [0.62, 0.16, 7.28], "Hf19": [3.32, 4.26, 9.53], "N20": [4.47, 4.18, 0.36], "N21": [9.35, 8.42, 0.52], "N22": [6.38, 4.64, 5.89], "N23": [2.34, 3.89, 4.8], "N24": [6.11, 8.58, 8.34], "N25": [2.77, 8.55, 7.94], "N26": [10.35, 4.59, 8.78], "N27": [3.22, 1.87, 6.71], "N28": [10.28, 10.21, 2.36], "N29": [0.1, 7.03, 10.56], "N30": [4.55, 11.36, 8.29], "N31": [3.53, 11.46, 4.35], "N32": [8.59, 0.63, 0.89], "N33": [2.95, 11.33, 1.57], "N34": [6.99, 7.4, 5.27], "N35": [7.08, 9.57, 1.71], "N36": [0.62, 6.29, 7.1], "N37": [1.99, 0.59, 9.16], "N38": [8.11, 6.02, 3.23], "N39": [8.09, 1.12, 8.86], "O40": [8.86, 3.36, 10.31], "O41": [8.59, 8.53, 3.56], "O42": [5.82, 3.94, 3.45], "O43": [9.76, 11.42, 6.86], "O44": [5.31, 10.02, 5.45], "O45": [4.89, 7.45, 10.23], "O46": [0.99, 9.53, 0.45], "O47": [0.25, 1.16, 10.98], "O48": [2.34, 5.95, 9.48], "O49": [0.98, 5.07, 1.56], "O50": [7.14, -0.26, 6.49], "O51": [7.63, 3.17, 1.69], "O52": [4.08, 6.22, 5.09], "O53": [8.42, 1.95, 6.56], "O54": [4.57, 9.25, 2.95], "O55": [1.57, 3.82, 7.44], "O56": [10.68, 3.61, 3.78], "O57": [8.69, 10.21, 8.87], "O58": [9.91, 6.76, 5.06], "O59": [10.83, 1.75, 8.39], "O60": [9.41, 0.84, 3.57], "O61": [9.27, 7.57, 8.9], "O62": [6.63, 5.94, 8.47], "O63": [1.45, 6.4, 4.51], "O64": [0.75, 8.58, 5.9], "O65": [3.11, 8.83, 5.13], "O66": [4.48, 4.62, 7.97], "O67": [5.93, 1.95, 5.16], "O68": [1.47, 3.31, 10.19], "O69": [11.08, 9.4, 8.26], "O70": [7.42, 7.37, 10.6], "O71": [0.76, 1.85, 5.85], "O72": [6.83, 3.38, 8.17], "O73": [10.47, 2.99, 1.45], "O74": [3.44, 2.48, 2.37], "O75": [6.36, 2.54, 10.73], "O76": [8.83, 8.86, 6.69], "O77": [1.34, 1.47, 2.88], "O78": [6.04, 11.15, 10.55], "O79": [9.16, 5.91, 11.56], "O80": [8.17, 3.26, 4.29], "O81": [3.55, 10.05, 10.79], "O82": [10.08, 3.82, 6.45], "O83": [5.72, 6.71, 2.21], "O84": [4.07, 2.23, 9.29], "O85": [0.35, 7.68, 2.18], "O86": [5.6, 0.86, 1.91], "O87": [3.16, 5.25, 2.84], "O88": [2.58, 7.16, 0.89], "O89": [2.0, 10.73, 6.64], "Si90": [8.4, 0.37, 7.3], "Si91": [9.38, 7.33, 10.55], "Si92": [3.4, 1.16, 8.24], "Si93": [4.08, 9.84, 4.34], "Si94": [0.16, 4.71, 7.44], "Si95": [0.42, 7.02, 5.6], "Si96": [2.19, 9.13, 6.43], "Si97": [6.04, 4.7, 7.55], "Si98": [2.03, 2.91, 6.14], "Si99": [2.28, 10.51, 0.27], "Si100": [2.82, 5.51, 4.44], "Si101": [0.88, 1.87, 9.71], "Si102": [1.08, 6.67, 1.13], "Si103": [9.5, 8.98, 8.13], "Si104": [6.31, 7.25, 9.37], "Si105": [10.78, 8.97, 1.37], "Si106": [2.92, 0.9, 2.57], "Si107": [7.98, 2.14, 0.44], "Si108": [8.48, 7.16, 4.46], "Si109": [6.6, 3.36, 4.82], "Ta110": [5.06, 10.51, 1.46]}}, "gap_in_hse06_ev": 4.27, "gap_in_r2scan_ev": 3.34, "levels": [{"charges": "+1/0", "above_valence_edge_in_hse06_ev": 3.64, "below_conduction_edge_in_hse06_ev": 0.64, "above_valence_edge_in_r2scan_ev": 2.99}, {"charges": "0/−1", "above_valence_edge_in_hse06_ev": 4.03, "below_conduction_edge_in_hse06_ev": 0.24, "above_valence_edge_in_r2scan_ev": 3.42}], "vertical_levels": [{"from_charge": "0", "to_charge": "+1", "above_valence_edge_in_hse06_ev": 2.64, "below_conduction_edge_in_hse06_ev": 1.64}, {"from_charge": "−1", "to_charge": "0", "above_valence_edge_in_hse06_ev": 2.91, "below_conduction_edge_in_hse06_ev": 1.37}], "u_by_charge_in_hse06_ev": {"0": 0.4}, "gained_by_the_glass_itself_in_r2scan_ev": 0.07, "states_in_hse06": [{"charge": "+1", "unpaired_electrons": 0, "lowest_of_the_charges_tried_at_fermi_levels": "below 3.64 eV", "formation_energy_in_r2scan_ev": 0.13, "correction_included_in_hse06_ev": 0.05, "bonds_of_the_added_Ta": "O at 1.83, O at 1.96, O at 2.02, N at 2.13, O at 2.14, N at 2.19 Å", "other_minima": [{"uncorrected_energy_over_this_in_hse06_ev": 0.37, "unpaired_electrons": 0}], "unpaired_electrons_tried_in_either_method": [0], "starts": {"HSE06": 2, "r²SCAN": 10}, "largest_force_ev_per_angstrom": 0.025, "relaxed_positions_of_atoms_that_moved_over_0.15_angstrom": {"Hf2": [8.11, 10.51, 3.14], "Hf5": [10.54, 0.84, 1.88], "Hf14": [4.21, 0.77, 5.83], "N23": [2.43, 3.75, 4.74], "N25": [2.88, 8.61, 8.03], "N27": [2.91, 1.92, 6.95], "N28": [10.14, 10.18, 2.43], "N31": [3.71, 11.51, 4.29], "N34": [7.14, 7.36, 5.32], "N35": [6.93, 9.53, 1.6], "N36": [0.5, 6.5, 7.07], "O41": [8.45, 8.52, 3.41], "O44": [6.31, 10.23, 4.57], "O50": [7.15, -0.29, 6.66], "O52": [4.12, 6.22, 4.94], "O55": [1.43, 4.05, 7.3], "O57": [8.84, 10.26, 8.91], "O58": [10.14, 7.2, 4.88], "O63": [1.47, 6.17, 4.49], "O64": [1.54, 8.49, 5.56], "O65": [4.19, 9.41, 5.73], "O67": [5.7, 1.97, 5.39], "O69": [11.17, 9.42, 8.08], "O80": [8.05, 3.16, 4.31], "O82": [9.94, 3.9, 6.45], "O86": [5.58, 0.71, 1.73], "O89": [2.18, 10.79, 6.57], "Si92": [3.34, 1.19, 8.42], "Si93": [4.68, 10.1, 4.25], "Si94": [0.01, 4.9, 7.39], "Si95": [0.64, 7.13, 5.5], "Si96": [2.65, 9.22, 6.47], "Si98": [1.88, 3.01, 6.15], "Si100": [2.9, 5.38, 4.37], "Si109": [6.47, 3.28, 4.86]}}, {"charge": "0", "unpaired_electrons": 1, "carriers": "on or beside the defect", "lowest_of_the_charges_tried_at_fermi_levels": "above 3.64 eV and below 4.03 eV", "formation_energy_in_r2scan_ev": 3.12, "bonds_of_the_added_Ta": "O at 1.85, O at 2.04, O at 2.11, N at 2.14, O at 2.22, N at 2.29 Å", "atoms_with_most_spin": [{"atom": "Ta110", "spin": 0.59}], "other_minima": [{"uncorrected_energy_over_this_in_hse06_ev": 0.27, "unpaired_electrons": 1}], "unpaired_electrons_tried_in_either_method": [1], "starts": {"HSE06": 2, "r²SCAN": 13}, "largest_force_ev_per_angstrom": 0.021, "relaxed_positions_of_atoms_that_moved_over_0.15_angstrom": {"Hf2": [8.08, 10.53, 3.14], "Hf4": [4.45, 9.39, 9.08], "Hf5": [10.53, 0.84, 1.86], "Hf14": [4.23, 0.74, 5.82], "Hf16": [6.03, 5.99, 4.36], "N23": [2.42, 3.77, 4.75], "N25": [2.88, 8.62, 8.05], "N27": [2.93, 1.91, 6.92], "N28": [10.11, 10.18, 2.38], "N31": [3.68, 11.52, 4.29], "N34": [7.15, 7.35, 5.32], "N36": [0.5, 6.48, 7.07], "O41": [8.46, 8.54, 3.43], "O44": [6.28, 10.21, 4.56], "O50": [7.14, -0.3, 6.67], "O52": [4.13, 6.22, 4.95], "O54": [4.44, 9.32, 2.84], "O55": [1.42, 4.03, 7.3], "O57": [8.85, 10.26, 8.9], "O58": [10.14, 7.2, 4.89], "O63": [1.48, 6.2, 4.48], "O64": [1.53, 8.5, 5.59], "O65": [4.18, 9.42, 5.73], "O67": [5.71, 1.95, 5.36], "O69": [11.16, 9.42, 8.07], "O78": [6.08, 10.98, 10.41], "O80": [8.05, 3.16, 4.3], "O82": [9.93, 3.9, 6.45], "O86": [5.63, 0.74, 1.82], "O89": [2.17, 10.79, 6.59], "Si92": [3.33, 1.2, 8.41], "Si93": [4.64, 10.09, 4.22], "Si94": [0.0, 4.88, 7.39], "Si95": [0.64, 7.12, 5.51], "Si96": [2.65, 9.23, 6.49], "Si98": [1.88, 3.0, 6.14], "Si100": [2.9, 5.39, 4.36], "Si109": [6.48, 3.27, 4.86]}}, {"charge": "−1", "unpaired_electrons": 0, "carriers": "on or beside the defect", "lowest_of_the_charges_tried_at_fermi_levels": "above 4.03 eV", "formation_energy_in_r2scan_ev": 6.54, "correction_included_in_hse06_ev": 0.22, "bonds_of_the_added_Ta": "O at 1.91, O at 2.02, O at 2.02, N at 2.08, N at 2.31, O at 2.67 Å", "other_minima": [{"uncorrected_energy_over_this_in_hse06_ev": -0.35, "unpaired_electrons": 2, "carriers": "some trapped elsewhere in the film"}, {"uncorrected_energy_over_this_in_hse06_ev": 0.27, "unpaired_electrons": 0}], "unpaired_electrons_tried_in_either_method": [0, 2], "starts": {"HSE06": 3, "r²SCAN": 25}, "largest_force_ev_per_angstrom": 0.015, "relaxed_positions_of_atoms_that_moved_over_0.15_angstrom": {"Hf2": [7.81, 10.53, 3.1], "Hf3": [1.49, 3.47, 2.86], "Hf5": [10.42, 0.82, 1.88], "Hf7": [8.25, 10.8, 11.02], "Hf14": [4.22, 0.72, 5.83], "N23": [2.4, 3.74, 4.75], "N27": [2.92, 1.88, 6.94], "N28": [9.86, 10.21, 2.03], "N31": [3.7, 11.48, 4.28], "N32": [8.37, 0.72, 1.04], "N34": [7.14, 7.36, 5.33], "N35": [6.97, 9.4, 1.42], "N36": [0.49, 6.47, 7.04], "O41": [8.4, 8.54, 3.4], "O44": [6.25, 10.19, 4.72], "O47": [0.11, 1.25, 11.04], "O50": [7.17, -0.31, 6.74], "O51": [7.55, 3.29, 1.65], "O52": [4.12, 6.19, 4.95], "O55": [1.43, 4.02, 7.31], "O57": [8.87, 10.23, 8.97], "O58": [10.13, 7.22, 4.86], "O60": [9.32, 0.72, 3.67], "O61": [9.43, 7.59, 8.84], "O63": [1.47, 6.18, 4.47], "O64": [1.48, 8.5, 5.55], "O65": [4.13, 9.37, 5.73], "O67": [5.69, 1.95, 5.39], "O69": [11.19, 9.41, 8.11], "O70": [7.51, 7.21, 10.48], "O74": [3.32, 2.44, 2.25], "O75": [6.33, 2.67, 10.66], "O77": [1.32, 1.29, 2.86], "O78": [5.99, 11.27, 10.64], "O80": [8.04, 3.11, 4.29], "O81": [3.46, 9.85, 10.75], "O82": [9.94, 3.88, 6.46], "O86": [5.53, 1.04, 1.79], "O87": [3.16, 5.11, 2.76], "O89": [2.16, 10.77, 6.59], "Si90": [8.47, 0.34, 7.45], "Si92": [3.36, 1.17, 8.43], "Si93": [4.65, 10.05, 4.27], "Si94": [0.01, 4.87, 7.39], "Si95": [0.61, 7.11, 5.48], "Si96": [2.61, 9.2, 6.47], "Si98": [1.88, 2.98, 6.15], "Si100": [2.89, 5.36, 4.35], "Si109": [6.48, 3.26, 4.86], "Ta110": [5.26, 10.58, 1.56]}}]}